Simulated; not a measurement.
{"subject": "A step of wet etching: the Si–O bond of Si(OSiH₃)F₂–OSiH₃, attacked in water by HCl, with 3 further water molecules", "context": "The cluster is a free molecule that stands for one site of SiO₂, with no lattice to hold it. The etchant is met in hydrochloric acid and the SC-2 clean. Clusters and etchants are crossed systematically, so this needn't be a workable etch, and one step's rate isn't a film's etch rate.", "cluster_smiles": "F[Si:1](F)(O[SiH3])[O:2][SiH3]", "etchant_smiles": "[ClH:3]", "numbered_atoms": "1 is the centre, 2 leaves it, and 3 or an atom like it attacks. Protons on N, O, S and halogens are free to move, so the names are of the starting forms.", "total_charge": 0, "method": {"search": "A learned potential (OrbMol-v2), with a correction for the solvent that we fitted to DFT, searched at random for the complexes, intermediates and saddles, with protons passing directly or by way of the other molecules. It kept only paths on which the named etchant breaks the named bond, though a water may bind the centre too, and which leave the cluster's other bonds whole. So an attack by another of the molecules, on another bond or on a capping group may be faster. Most of that search ran on a quicker network that we taught to copy the potential, which then refined the lowest. All structures are closed shells, so no path by way of radicals, or of the solid's own electrons and holes, was searched.", "structures_and_vibrations": "B3LYP-D4 in PySCF, in a C-PCM continuum of water with SMD's radii (but at least 2 Å for metals), then converged the lowest candidates, followed each saddle downhill to both its ends by relaxations in short steps, and gave the vibrations, by differences of its forces. Its basis is def2-SVP on H to F, and def2-TZVP on heavier atoms without the main groups' f functions, with diffuse functions on N, chalcogens and halogens. Every structure, vibration and energy here is from DFT or beyond. ", "energies": "Final energies are single points by PySCF, in the def2-TZVPD basis with density fitting, in SMD's continuum of water at 25 °C, with SMD18's radii for Br and I and at least 2 Å for each metal. Elements past Kr have def2's scalar-relativistic core potentials, and there is no other relativity, no spin–orbit coupling and no counterpoise correction. The second continuum is C-PCM, with 1.2 times the van der Waals radii (1.32 Å for H, and at least 2.4 Å for metals) and no surface tensions. The values in a vacuum are on the same structures. There most ions with two or more negative charges don't bind their last electrons, which only the basis holds in. CCSD(T) is a composite estimate of its basis limit in a vacuum, with ωB97M-V's solvation energy added: Hartree–Fock in quadruple zeta, MP2's correlation extrapolated from triple and quadruple zeta (both by PySCF), and Psi4's DLPNO-CCSD(T) less its local MP2 in triple zeta, with its normal cut-offs, but for a tight one on pairs and looser ones on triples. The bases are jun-cc-pV(n+d)Z for H, B to F and Al to Cl, cc-pwCVnZ for the d block, and aug-cc-pwCVnZ less its highest diffuse shell for the heavier p block, with core potentials from Cu on. The d block's outer cores and the heavier p block's d shells are correlated, and other cores are frozen. On 14 small reactions of ours, the local approximation was 0.014 eV (0.6% of their mean size) from canonical CCSD(T) on average, and at most 0.04 eV (3%), and bound every complex a little too weakly.", "charges_and_bond_orders": "Charges, Wiberg's bond orders (both in intrinsic atomic orbitals) and frontier levels are ωB97M-V's in SMD. Atoms are numbered by their lines in that point's own structure, and angles are in degrees.", "free_energies": "A free energy adds to each method's energy the zero-point and thermal terms of a rigid rotor and harmonic oscillator, with Grimme's free-rotor entropy for soft modes, at 1 mol/L. Each state is the lowest arrangement that was found for it, with no symmetry number or entropy of conformers, so values are for one bond. Changes of conformer and of hydrogen bonds, the moves of protons away from an intermediate's centre or within the reactants' and products' complexes, and a metal's uptake of water are all taken to be fast.", "barriers_and_rates": "The barrier is the largest rise in free energy along the path, from the separate reactants, their complex, or any intermediate that is reached before that rise's top. B3LYP-D4, with estimated thermal terms, judges which minima off the path are so reached. But where such a minimum seemed deep enough to raise the barrier, and its way in lay within about 30 kJ/mol of that top, ωB97M-V at 25 °C settles it for all methods. Every method's barrier is along the path that is lowest by ωB97M-V, which needn't be its own lowest. Rates are Eyring's, with no tunnelling or recrossing. The continuum is that of pure water at 25 °C at every temperature, which is a rough stand-in for a hot or concentrated bath, and its own entropy is counted in the energy. Bringing molecules together costs a gas's entropy here, so a barrier from the separate reactants probably grows too fast with temperature, by roughly 15 kJ/mol in 100 K, and these rates give no reliable activation energy."}, "known_errors": "These calculations missed their check against measurements, in every method. On 31 measured rates of molecules in water, ωB97M-V's barriers are 13 kJ/mol (17%) off on average, which is over a hundredfold in rate. It orders 49 of 53 clearly different pairs of molecules' rates rightly, but its differences are about as far off as the measured ones are large. Against 19 etch rates of Si, Ge and their compounds, each taken as one site's barrier, it's 27 kJ/mol (30%) off, and orders only 16 of 21 clear pairs rightly, so it doesn't predict selectivities. Its 22 activation energies are 30 kJ/mol (51%) too low on average. No molecule tested an oxidation, fluoride's attack on Si, or any bond of Si or Ge but Si–O, and nothing tested HfO₂, ZrO₂, a low-k film or any III–V compound but AlN. For Si–O bonds, ωB97M-V's barriers are 13 kJ/mol (19%) too high on average for four methylsiloxanes with H₃O⁺ and OH⁻, but 30 (30%) too low against six etch rates of silica. In our own tests, three new searches in place of the one, with an earlier and less thorough way of following them up, moved 102 barriers by 4 kJ/mol (6%) on average, 13 of them by over 10, and by at most 26. Converging and vibrating the structures again in a triple-zeta basis on every atom moved 21 smaller cases' barriers by 1.2 kJ/mol (1.4%) on average, and by at most 4. The forces leave out the grid's response. Adding it, on a finer grid, moved 34 structures' free energies by 0.3 kJ/mol on average (0.4% of a typical barrier), and by at most 3.", "separate_reactants": {"about": "The zero of every level is the cluster alone at 1 mol/L, and the etchant together with its waters at 1 mol/L, each in the continuum. That leaves out the coming together of Cl⁻ and H₃O⁺ from a dilute bath, whose free energy is +22 kJ/mol by ωB97M-V at 1 mol/L, from three waters round each.", "cluster": {"centre": "Si2", "centre's_charge": 2.09, "centre's_neighbours": [{"atoms": "Si2–O6", "group": "O(Si), which leaves", "length_ang": 1.59, "bond_order": 0.78, "charge": -1.02, "hydrogen_bonds_accepted": 0}, {"atoms": "Si2–F1", "group": "F", "length_ang": 1.597, "bond_order": 0.64, "charge": -0.58, "hydrogen_bonds_accepted": 0, "angle_from_the_leaving_atom": 109}, {"atoms": "Si2–F3", "group": "F", "length_ang": 1.596, "bond_order": 0.64, "charge": -0.58, "hydrogen_bonds_accepted": 0, "angle_from_the_leaving_atom": 109}, {"atoms": "Si2–O4", "group": "O(Si)", "length_ang": 1.589, "bond_order": 0.78, "charge": -1.02, "hydrogen_bonds_accepted": 0, "angle_from_the_leaving_atom": 115}], "highest_filled_eV": -11.351, "lowest_empty_eV": 0.655, "imaginary_modes_counted_as_real_per_cm": ["36i"]}, "etchant_with_its_waters": {"molecules": "Cl⁻ + H₃O⁺ + 2 H₂O", "highest_filled_eV": -9.665}}, "mechanism": "associative: the centre takes a new group, and the bond breaks afterwards", "lowest_path_found": [{"point": "the reactants' complex", "molecules": "Si₃H₆O₂F₂ + Cl⁻ + H₃O⁺ + 2 H₂O", "free_energy_at_25_C_kJ_per_mol": {"ωB97M-V": 22.9, "PBE0-D3(BJ)": 26.2, "r²SCAN-D4": 23.1, "LC-ωPBE-D3(BJ)": 23.7, "CCSD(T)": 27.5, "ωB97M-V in C-PCM": 31.0}, "energy_without_thermal_terms_by_ωB97M-V_kJ_per_mol": -36.8, "centre": "Si2", "centre's_charge": 2.06, "centre's_neighbours": [{"atoms": "Si2–O6", "group": "O(Si), which leaves", "length_ang": 1.59, "bond_order": 0.78, "charge": -1.01, "hydrogen_bonds_accepted": 0}, {"atoms": "Si2–F1", "group": "F", "length_ang": 1.596, "bond_order": 0.64, "charge": -0.57, "hydrogen_bonds_accepted": 0, "angle_from_the_leaving_atom": 111}, {"atoms": "Si2–F3", "group": "F", "length_ang": 1.603, "bond_order": 0.63, "charge": -0.58, "hydrogen_bonds_accepted": 0, "angle_from_the_leaving_atom": 107}, {"atoms": "Si2–O4", "group": "O(Si)", "length_ang": 1.589, "bond_order": 0.78, "charge": -1.01, "hydrogen_bonds_accepted": 0, "angle_from_the_leaving_atom": 117}]}, {"point": "saddle 1", "what": "Between the two ends of its descents, Si2–O10 forms.", "unstable_mode_per_cm": "161i", "that_mode_mostly_changes": ["Si2–O10"], "free_energy_at_25_C_kJ_per_mol": {"ωB97M-V": 59.3, "PBE0-D3(BJ)": 65.2, "r²SCAN-D4": 61.9, "LC-ωPBE-D3(BJ)": 62.0, "CCSD(T)": 66.1, "ωB97M-V in C-PCM": 67.8}, "energy_without_thermal_terms_by_ωB97M-V_kJ_per_mol": -5.3, "centre": "Si2", "centre's_charge": 2.01, "centre's_neighbours": [{"atoms": "Si2–O6", "group": "O(Si), which leaves", "length_ang": 1.623, "bond_order": 0.72, "charge": -1.01, "hydrogen_bonds_accepted": 1}, {"atoms": "Si2–F1", "group": "F", "length_ang": 1.605, "bond_order": 0.64, "charge": -0.57, "hydrogen_bonds_accepted": 0, "angle_from_the_leaving_atom": 117}, {"atoms": "Si2–F3", "group": "F", "length_ang": 1.638, "bond_order": 0.58, "charge": -0.6, "hydrogen_bonds_accepted": 0, "angle_from_the_leaving_atom": 99}, {"atoms": "Si2–O4", "group": "O(Si)", "length_ang": 1.607, "bond_order": 0.75, "charge": -1.01, "hydrogen_bonds_accepted": 0, "angle_from_the_leaving_atom": 117}, {"atoms": "Si2–O10", "group": "OH₂", "length_ang": 2.287, "bond_order": 0.21, "charge": -0.73, "hydrogen_bonds_accepted": 0, "angle_from_the_leaving_atom": 85}], "other_imaginary_modes_counted_as_real_per_cm": ["24i"]}, {"point": "intermediate 1", "what": "an adduct", "molecules": "Si₃H₈O₃F₂ + Cl⁻ + H₃O⁺ + H₂O", "free_energy_at_25_C_kJ_per_mol": {"ωB97M-V": 51.6, "PBE0-D3(BJ)": 58.1, "r²SCAN-D4": 52.9, "LC-ωPBE-D3(BJ)": 53.8, "CCSD(T)": 57.0, "ωB97M-V in C-PCM": 62.4}, "energy_without_thermal_terms_by_ωB97M-V_kJ_per_mol": -16.5, "centre": "Si2", "centre's_charge": 1.98, "centre's_neighbours": [{"atoms": "Si2–O6", "group": "O(Si), which leaves", "length_ang": 1.639, "bond_order": 0.7, "charge": -1.02, "hydrogen_bonds_accepted": 0}, {"atoms": "Si2–F1", "group": "F", "length_ang": 1.687, "bond_order": 0.53, "charge": -0.62, "hydrogen_bonds_accepted": 0, "angle_from_the_leaving_atom": 95}, {"atoms": "Si2–F3", "group": "F", "length_ang": 1.626, "bond_order": 0.61, "charge": -0.59, "hydrogen_bonds_accepted": 0, "angle_from_the_leaving_atom": 118}, {"atoms": "Si2–O4", "group": "O(Si)", "length_ang": 1.639, "bond_order": 0.71, "charge": -1.02, "hydrogen_bonds_accepted": 0, "angle_from_the_leaving_atom": 120}, {"atoms": "Si2–O10", "group": "OH₂", "length_ang": 1.912, "bond_order": 0.39, "charge": -0.69, "hydrogen_bonds_accepted": 0, "angle_from_the_leaving_atom": 89}]}, {"point": "saddle 2", "what": "Between the two ends of its descents, Si2–Cl8 forms and H22 moves from O9 to O6.", "unstable_mode_per_cm": "274i", "that_mode_mostly_changes": ["O6–H22", "O9–H22"], "free_energy_at_25_C_kJ_per_mol": {"ωB97M-V": 88.6, "PBE0-D3(BJ)": 99.0, "r²SCAN-D4": 90.6, "LC-ωPBE-D3(BJ)": 88.9, "CCSD(T)": 102.5, "ωB97M-V in C-PCM": 97.2}, "energy_without_thermal_terms_by_ωB97M-V_kJ_per_mol": 26.6, "centre": "Si2", "centre's_charge": 1.86, "centre's_neighbours": [{"atoms": "Si2–O6", "group": "O(Si), which leaves", "length_ang": 1.781, "bond_order": 0.51, "charge": -0.92, "hydrogen_bonds_accepted": 1}, {"atoms": "Si2–F1", "group": "F", "length_ang": 1.659, "bond_order": 0.54, "charge": -0.62, "hydrogen_bonds_accepted": 0, "angle_from_the_leaving_atom": 94}, {"atoms": "Si2–F3", "group": "F", "length_ang": 1.662, "bond_order": 0.55, "charge": -0.62, "hydrogen_bonds_accepted": 0, "angle_from_the_leaving_atom": 90}, {"atoms": "Si2–O4", "group": "O(Si)", "length_ang": 1.669, "bond_order": 0.64, "charge": -1.03, "hydrogen_bonds_accepted": 0, "angle_from_the_leaving_atom": 95}, {"atoms": "Si2–Cl8", "group": "Cl", "length_ang": 2.576, "bond_order": 0.36, "charge": -0.61, "hydrogen_bonds_accepted": 1, "angle_from_the_leaving_atom": 88}, {"atoms": "Si2–O11", "group": "OH₂", "length_ang": 1.852, "bond_order": 0.44, "charge": -0.68, "hydrogen_bonds_accepted": 0, "angle_from_the_leaving_atom": 173}], "other_changing_bonds": [{"atoms": "O6–H22", "length_ang": 1.268, "bond_order": 0.35}, {"atoms": "O9–H22", "length_ang": 1.152, "bond_order": 0.47}]}, {"point": "intermediate 2", "what": "an adduct", "molecules": "Si₃H₉O₃ClF₂ + 2 H₂O", "free_energy_at_25_C_kJ_per_mol": {"ωB97M-V": 75.4, "PBE0-D3(BJ)": 89.0, "r²SCAN-D4": 85.2, "LC-ωPBE-D3(BJ)": 75.1, "CCSD(T)": 85.7, "ωB97M-V in C-PCM": 79.1}, "energy_without_thermal_terms_by_ωB97M-V_kJ_per_mol": 3.0, "centre": "Si2", "centre's_charge": 1.8, "centre's_neighbours": [{"atoms": "Si2–O6", "group": "OH(Si), which leaves", "length_ang": 1.86, "bond_order": 0.41, "charge": -0.84, "hydrogen_bonds_accepted": 0}, {"atoms": "Si2–F1", "group": "F", "length_ang": 1.672, "bond_order": 0.54, "charge": -0.62, "hydrogen_bonds_accepted": 0, "angle_from_the_leaving_atom": 177}, {"atoms": "Si2–F3", "group": "F", "length_ang": 1.666, "bond_order": 0.54, "charge": -0.62, "hydrogen_bonds_accepted": 0, "angle_from_the_leaving_atom": 87}, {"atoms": "Si2–O4", "group": "O(Si)", "length_ang": 1.695, "bond_order": 0.59, "charge": -1.02, "hydrogen_bonds_accepted": 0, "angle_from_the_leaving_atom": 85}, {"atoms": "Si2–Cl8", "group": "Cl", "length_ang": 2.235, "bond_order": 0.64, "charge": -0.52, "hydrogen_bonds_accepted": 0, "angle_from_the_leaving_atom": 91}, {"atoms": "Si2–O9", "group": "OH₂", "length_ang": 1.911, "bond_order": 0.39, "charge": -0.68, "hydrogen_bonds_accepted": 0, "angle_from_the_leaving_atom": 88}]}, {"point": "saddle 3", "what": "Between the two ends of its descents, Si2–O6 breaks.", "unstable_mode_per_cm": "53i", "that_mode_mostly_changes": ["Si2–O6"], "free_energy_at_25_C_kJ_per_mol": {"ωB97M-V": 89.6, "PBE0-D3(BJ)": 104.0, "r²SCAN-D4": 99.6, "LC-ωPBE-D3(BJ)": 93.5, "CCSD(T)": 98.3, "ωB97M-V in C-PCM": 95.9}, "energy_without_thermal_terms_by_ωB97M-V_kJ_per_mol": 24.0, "centre": "Si2", "centre's_charge": 1.83, "centre's_neighbours": [{"atoms": "Si2–O6", "group": "OH(Si), which leaves", "length_ang": 2.611, "bond_order": 0.1, "charge": -0.88, "hydrogen_bonds_accepted": 0}, {"atoms": "Si2–F1", "group": "F", "length_ang": 1.628, "bond_order": 0.59, "charge": -0.6, "hydrogen_bonds_accepted": 0, "angle_from_the_leaving_atom": 173}, {"atoms": "Si2–F3", "group": "F", "length_ang": 1.645, "bond_order": 0.57, "charge": -0.59, "hydrogen_bonds_accepted": 0, "angle_from_the_leaving_atom": 76}, {"atoms": "Si2–O4", "group": "O(Si)", "length_ang": 1.648, "bond_order": 0.68, "charge": -1.02, "hydrogen_bonds_accepted": 0, "angle_from_the_leaving_atom": 79}, {"atoms": "Si2–Cl8", "group": "Cl", "length_ang": 2.219, "bond_order": 0.67, "charge": -0.48, "hydrogen_bonds_accepted": 0, "angle_from_the_leaving_atom": 89}, {"atoms": "Si2–O9", "group": "OH₂", "length_ang": 1.824, "bond_order": 0.46, "charge": -0.7, "hydrogen_bonds_accepted": 0, "angle_from_the_leaving_atom": 80}]}, {"point": "the products' complex", "molecules": "Si₂H₄O₂ClF₂⁻ + SiH₄O + H₃O⁺ + H₂O", "free_energy_at_25_C_kJ_per_mol": {"ωB97M-V": 66.6, "PBE0-D3(BJ)": 69.1, "r²SCAN-D4": 67.8, "LC-ωPBE-D3(BJ)": 66.7, "CCSD(T)": 74.9, "ωB97M-V in C-PCM": 75.2}, "energy_without_thermal_terms_by_ωB97M-V_kJ_per_mol": 3.6, "centre": "Si2", "centre's_charge": 1.89, "centre's_neighbours": [{"atoms": "Si2–O6", "group": "OH(Si), which leaves", "length_ang": 3.754, "bond_order": 0, "charge": -0.86, "hydrogen_bonds_accepted": 1}, {"atoms": "Si2–F1", "group": "F", "length_ang": 1.62, "bond_order": 0.61, "charge": -0.59, "hydrogen_bonds_accepted": 0}, {"atoms": "Si2–F3", "group": "F", "length_ang": 1.692, "bond_order": 0.5, "charge": -0.6, "hydrogen_bonds_accepted": 1}, {"atoms": "Si2–O4", "group": "O(Si)", "length_ang": 1.63, "bond_order": 0.72, "charge": -1.02, "hydrogen_bonds_accepted": 0}, {"atoms": "Si2–Cl8", "group": "Cl", "length_ang": 2.388, "bond_order": 0.5, "charge": -0.59, "hydrogen_bonds_accepted": 0}, {"atoms": "Si2–O11", "group": "OH", "length_ang": 1.657, "bond_order": 0.71, "charge": -0.86, "hydrogen_bonds_accepted": 1}]}], "barrier": {"at_25_C_kJ_per_mol": {"ωB97M-V": 89.6, "PBE0-D3(BJ)": 104.0, "r²SCAN-D4": 99.6, "LC-ωPBE-D3(BJ)": 93.5, "CCSD(T)": 102.5, "ωB97M-V in C-PCM": 97.2}, "range_over_the_methods_kJ_per_mol": 14.4, "that_range_as_percent_of_ωB97M-V's_barrier": 16, "by_ωB97M-V_it_runs": "from the separate reactants to saddle 3", "its_parts_by_ωB97M-V_kJ_per_mol": {"energy_in_a_vacuum": 27.9, "the_continuum": -3.8, "zero_point_energy": 8.4, "thermal_enthalpy": 1.0, "minus_T_times_entropy": 56.2}, "the_same_rise_by_the_structures'_B3LYP-D4_kJ_per_mol": 113.4}, "rates": [{"celsius": 25, "barrier_by_ωB97M-V_kJ_per_mol": 89.6, "log10_of_the_rate_per_second_with_1_mol_per_L_of_etchant_with_its_parts_together": {"ωB97M-V": -2.9, "PBE0-D3(BJ)": -5.4, "r²SCAN-D4": -4.7, "LC-ωPBE-D3(BJ)": -3.6, "CCSD(T)": -5.2, "ωB97M-V in C-PCM": -4.2}}, {"celsius": 80, "barrier_by_ωB97M-V_kJ_per_mol": 99.6, "log10_of_the_rate_per_second_with_1_mol_per_L_of_etchant_with_its_parts_together": {"ωB97M-V": -1.9, "PBE0-D3(BJ)": -4.0, "r²SCAN-D4": -3.3, "LC-ωPBE-D3(BJ)": -2.4, "CCSD(T)": -3.9, "ωB97M-V in C-PCM": -3.1}}], "another_path": {"mechanism": "direct: no adduct of the new group was found to lie on the path", "points": ["the reactants' complex", {"point": "saddle 4", "what": "Between the two ends of its descents, Si2–Cl8 forms, Si2–O6 breaks, H18 moves from O11 to O6 and H23 moves from O9 to O11.", "unstable_mode_per_cm": "178i", "that_mode_mostly_changes": ["Si2–O6"], "free_energy_at_25_C_kJ_per_mol": {"ωB97M-V": 91.4, "PBE0-D3(BJ)": 100.7, "r²SCAN-D4": 100.5, "LC-ωPBE-D3(BJ)": 93.3, "CCSD(T)": 95.9, "ωB97M-V in C-PCM": 94.0}, "energy_without_thermal_terms_by_ωB97M-V_kJ_per_mol": 37.9, "centre": "Si2", "centre's_charge": 1.86, "centre's_neighbours": [{"atoms": "Si2–O6", "group": "OH(Si), which leaves", "length_ang": 2.287, "bond_order": 0.21, "charge": -0.87, "hydrogen_bonds_accepted": 0}, {"atoms": "Si2–F1", "group": "F", "length_ang": 1.596, "bond_order": 0.64, "charge": -0.57, "hydrogen_bonds_accepted": 0, "angle_from_the_leaving_atom": 80}, {"atoms": "Si2–F3", "group": "F", "length_ang": 1.6, "bond_order": 0.63, "charge": -0.56, "hydrogen_bonds_accepted": 0, "angle_from_the_leaving_atom": 80}, {"atoms": "Si2–O4", "group": "O(Si)", "length_ang": 1.597, "bond_order": 0.78, "charge": -1.01, "hydrogen_bonds_accepted": 0, "angle_from_the_leaving_atom": 83}, {"atoms": "Si2–Cl8", "group": "Cl", "length_ang": 2.109, "bond_order": 0.8, "charge": -0.39, "hydrogen_bonds_accepted": 1, "angle_from_the_leaving_atom": 176}], "other_changing_bonds": [{"atoms": "O11–H18", "length_ang": 1.565, "bond_order": 0.17}]}, "the products' complex"], "barrier_at_25_C_kJ_per_mol": {"ωB97M-V": 91.4, "PBE0-D3(BJ)": 100.7, "r²SCAN-D4": 100.5, "LC-ωPBE-D3(BJ)": 93.3, "CCSD(T)": 95.9, "ωB97M-V in C-PCM": 94.0}}, "a_third_path": {"mechanism": "associative: the centre takes a new group, and the bond breaks afterwards", "points": ["the reactants' complex", {"point": "saddle 5", "what": "Between the two ends of its descents, Si2–Cl8 forms.", "unstable_mode_per_cm": "93i", "that_mode_mostly_changes": ["Si2–Cl8"], "free_energy_at_25_C_kJ_per_mol": {"ωB97M-V": 61.3, "PBE0-D3(BJ)": 68.9, "r²SCAN-D4": 66.7, "LC-ωPBE-D3(BJ)": 66.3, "CCSD(T)": 70.7, "ωB97M-V in C-PCM": 69.0}, "energy_without_thermal_terms_by_ωB97M-V_kJ_per_mol": -4.6, "centre": "Si2", "centre's_charge": 1.96, "centre's_neighbours": [{"atoms": "Si2–O6", "group": "O(Si), which leaves", "length_ang": 1.623, "bond_order": 0.73, "charge": -1.0, "hydrogen_bonds_accepted": 1}, {"atoms": "Si2–F1", "group": "F", "length_ang": 1.604, "bond_order": 0.64, "charge": -0.57, "hydrogen_bonds_accepted": 0, "angle_from_the_leaving_atom": 118}, {"atoms": "Si2–F3", "group": "F", "length_ang": 1.635, "bond_order": 0.57, "charge": -0.61, "hydrogen_bonds_accepted": 0, "angle_from_the_leaving_atom": 98}, {"atoms": "Si2–O4", "group": "O(Si)", "length_ang": 1.623, "bond_order": 0.73, "charge": -1.0, "hydrogen_bonds_accepted": 1, "angle_from_the_leaving_atom": 120}, {"atoms": "Si2–Cl8", "group": "Cl", "length_ang": 2.72, "bond_order": 0.27, "charge": -0.69, "hydrogen_bonds_accepted": 0, "angle_from_the_leaving_atom": 84}]}, {"point": "intermediate 3", "what": "an adduct", "molecules": "Si₃H₆O₂ClF₂⁻ + H₃O⁺ + 2 H₂O", "free_energy_at_25_C_kJ_per_mol": {"ωB97M-V": 58.5, "PBE0-D3(BJ)": 64.0, "r²SCAN-D4": 61.6, "LC-ωPBE-D3(BJ)": 60.4, "CCSD(T)": 67.1, "ωB97M-V in C-PCM": 68.2}, "energy_without_thermal_terms_by_ωB97M-V_kJ_per_mol": -6.8, "centre": "Si2", "centre's_charge": 1.9, "centre's_neighbours": [{"atoms": "Si2–O6", "group": "O(Si), which leaves", "length_ang": 1.642, "bond_order": 0.7, "charge": -1.0, "hydrogen_bonds_accepted": 1}, {"atoms": "Si2–F1", "group": "F", "length_ang": 1.662, "bond_order": 0.54, "charge": -0.62, "hydrogen_bonds_accepted": 0, "angle_from_the_leaving_atom": 94}, {"atoms": "Si2–F3", "group": "F", "length_ang": 1.619, "bond_order": 0.62, "charge": -0.58, "hydrogen_bonds_accepted": 0, "angle_from_the_leaving_atom": 119}, {"atoms": "Si2–O4", "group": "O(Si)", "length_ang": 1.642, "bond_order": 0.7, "charge": -1.0, "hydrogen_bonds_accepted": 1, "angle_from_the_leaving_atom": 120}, {"atoms": "Si2–Cl8", "group": "Cl", "length_ang": 2.45, "bond_order": 0.43, "charge": -0.58, "hydrogen_bonds_accepted": 0, "angle_from_the_leaving_atom": 88}]}, {"point": "saddle 6", "what": "Between the two ends of its descents, Si2–O6 breaks, H19 moves from O9 to O10 and H22 moves from O10 to O6.", "unstable_mode_per_cm": "168i", "that_mode_mostly_changes": ["Si2–O6"], "free_energy_at_25_C_kJ_per_mol": {"ωB97M-V": 96.9, "PBE0-D3(BJ)": 105.4, "r²SCAN-D4": 106.5, "LC-ωPBE-D3(BJ)": 97.4, "CCSD(T)": 101.5, "ωB97M-V in C-PCM": 99.1}, "energy_without_thermal_terms_by_ωB97M-V_kJ_per_mol": 39.0, "centre": "Si2", "centre's_charge": 1.84, "centre's_neighbours": [{"atoms": "Si2–O6", "group": "OH(Si), which leaves", "length_ang": 2.289, "bond_order": 0.2, "charge": -0.88, "hydrogen_bonds_accepted": 0}, {"atoms": "Si2–F1", "group": "F", "length_ang": 1.625, "bond_order": 0.59, "charge": -0.6, "hydrogen_bonds_accepted": 0, "angle_from_the_leaving_atom": 176}, {"atoms": "Si2–F3", "group": "F", "length_ang": 1.604, "bond_order": 0.63, "charge": -0.56, "hydrogen_bonds_accepted": 0, "angle_from_the_leaving_atom": 78}, {"atoms": "Si2–O4", "group": "O(Si)", "length_ang": 1.615, "bond_order": 0.74, "charge": -1.0, "hydrogen_bonds_accepted": 1, "angle_from_the_leaving_atom": 82}, {"atoms": "Si2–Cl8", "group": "Cl", "length_ang": 2.052, "bond_order": 0.89, "charge": -0.33, "hydrogen_bonds_accepted": 0, "angle_from_the_leaving_atom": 84}], "other_changing_bonds": [{"atoms": "O6–H22", "length_ang": 1.021, "bond_order": 0.66}, {"atoms": "O10–H22", "length_ang": 1.557, "bond_order": 0.17}]}, "the products' complex"], "barrier_at_25_C_kJ_per_mol": {"ωB97M-V": 96.9, "PBE0-D3(BJ)": 105.4, "r²SCAN-D4": 106.5, "LC-ωPBE-D3(BJ)": 97.4, "CCSD(T)": 101.5, "ωB97M-V in C-PCM": 99.1}}, "net_reaction": {"about": "That bond's reaction with the neutral reagent, between separate molecules in the continuum with no explicit water, each at 1 mol/L but for water, which is pure. Against eight measured equilibria, ωB97M-V's net reactions are 28 kJ/mol (109%) too favourable for the four in which HF replaces a borate's OH, and 6 (47%) off on average for the rest.", "smiles": "Cl + F[Si](F)(O[SiH3])O[SiH3] >> F[Si](F)(Cl)O[SiH3] + O[SiH3]", "free_energy_at_25_C_kJ_per_mol": {"ωB97M-V": 29.8, "PBE0-D3(BJ)": 26.6, "r²SCAN-D4": 28.9, "LC-ωPBE-D3(BJ)": 30.9, "CCSD(T)": 32.6, "ωB97M-V in C-PCM": 36.3}, "energy_without_thermal_terms_by_ωB97M-V_kJ_per_mol": 27.8}, "other_saddles_or_held_points": {"about": "These are the structures' own B3LYP-D4 energies, with no thermal terms, above the reactants' complex. None is on the paths above.", "list": [{"between": ["the products' complex", "an adduct"], "is_a_saddle": true, "energy_kJ_per_mol": 87.0, "changing_bonds_ang": ["Si–O 2.53"]}]}, "starts_in_the_search": 8839, "series": ["Si–OSiH₃, with F or OSiH₃ on the centre, in which what changes is the number of OSiH₃ groups on the centre", "Si(OSiH₃)–OSiH₃, with OH or F on the centre, in which what changes is the number of F groups on the centre", "Si(OSiH₃)F₂–OSiH₃ with each etchant"], "structures_ang": {"the separate cluster": ["F 0.261 2.665 0.626", "Si -0.542 1.388 0.104", "F -1.991 1.951 -0.260", "O 0.155 0.840 -1.214", "Si 0.895 -0.224 -2.245", "O -0.681 0.331 1.283", "Si -0.407 -1.057 2.145", "H 0.279 -0.064 -3.579", "H 0.693 -1.600 -1.737", "H 2.336 0.105 -2.293", "H 0.588 -1.880 1.422", "H 0.105 -0.674 3.479", "H -1.691 -1.781 2.269"], "the reactants' complex": ["F 1.391 0.112 1.127", "Si 1.419 1.261 0.021", "F 2.748 2.080 0.386", "O 0.189 2.251 0.206", "Si -1.321 2.874 -0.063", "O 1.631 0.639 -1.428", "Si 1.169 0.186 -2.952", "Cl -1.554 -0.548 -0.845", "O 0.074 -2.459 2.389", "O 0.442 -2.758 -0.074", "O -1.642 -0.639 2.228", "H -2.299 2.221 0.832", "H -1.232 4.315 0.272", "H -1.695 2.719 -1.483", "H 2.321 0.485 -3.836", "H -0.004 0.971 -3.388", "H 0.894 -1.264 -2.978", "H -1.679 -0.515 1.241", "H 0.280 -2.639 1.369", "H -0.322 -3.263 2.768", "H 1.333 -2.488 -0.347", "H -0.168 -2.056 -0.430", "H -0.652 -1.692 2.400", "H -1.320 0.205 2.583"], "saddle 1": ["F 3.216 0.269 0.310", "Si 1.643 0.172 0.615", "F 1.735 0.672 2.172", "O 0.972 -1.275 0.807", "Si 0.261 -2.370 1.819", "O 0.694 1.344 0.013", "Si 0.562 2.594 -1.077", "Cl -0.996 -0.492 -2.892", "O -2.662 -0.865 -0.527", "O 1.769 -0.578 -1.541", "O -1.808 0.669 1.245", "H 1.182 -3.517 1.988", "H -0.024 -1.748 3.132", "H -0.999 -2.823 1.188", "H 1.265 2.256 -2.331", "H -0.880 2.813 -1.310", "H 1.170 3.802 -0.471", "H -2.059 -0.752 -1.360", "H -2.314 -0.212 0.235", "H -2.560 -1.782 -0.212", "H 0.890 -0.586 -2.002", "H 2.357 -0.072 -2.124", "H -2.418 1.400 1.433", "H -0.995 1.083 0.890"], "intermediate 1": ["F 2.131 1.885 -0.593", "Si 0.561 1.277 -0.697", "F 0.371 1.915 -2.180", "O 0.027 2.070 0.635", "Si 0.710 2.959 1.850", "O 1.011 -0.296 -0.594", "Si 2.408 -1.148 -0.375", "Cl -1.679 -1.376 -3.102", "O -1.354 -2.801 -0.579", "O -1.250 0.703 -0.915", "O -1.907 -0.972 1.123", "H -0.367 3.251 2.824", "H 1.259 4.230 1.322", "H 1.787 2.189 2.517", "H 2.037 -2.580 -0.329", "H 3.058 -0.763 0.901", "H 3.344 -0.914 -1.500", "H -1.976 -3.551 -0.526", "H -1.597 -2.120 0.157", "H -1.481 -2.338 -1.500", "H -1.577 0.203 -0.123", "H -1.401 0.091 -1.692", "H -2.808 -0.987 1.487", "H -1.308 -0.927 1.888"], "saddle 2": ["F -1.035 1.284 1.747", "Si -0.831 0.207 0.502", "F -2.061 -0.797 0.997", "O 0.324 1.091 -0.316", "Si 1.667 0.917 -1.232", "O 0.345 -0.784 1.401", "Si 1.450 -0.249 2.544", "Cl -0.660 -1.490 -1.428", "O 0.222 -3.133 0.862", "O -1.596 1.943 -2.886", "O -2.118 1.044 -0.535", "H 1.337 0.841 -2.676", "H 2.456 -0.278 -0.843", "H 2.503 2.125 -1.011", "H 0.768 0.043 3.824", "H 2.142 0.958 2.046", "H 2.407 -1.364 2.721", "H -1.241 2.846 -2.857", "H -0.143 -2.983 -0.055", "H -0.466 -3.599 1.371", "H -0.908 1.420 -3.330", "H 0.285 -2.035 1.208", "H -2.978 0.595 -0.593", "H -1.871 1.399 -1.461"], "intermediate 2": ["F -0.435 2.038 -1.799", "Si 0.224 0.767 -0.936", "F 1.230 1.774 -0.070", "O -0.849 -0.391 -1.553", "Si -1.857 -0.533 -2.835", "O 0.884 -0.632 0.097", "Si 0.448 -2.260 -0.123", "Cl 1.799 0.402 -2.479", "O -1.035 1.101 0.462", "O 2.088 -0.077 2.239", "O -0.026 1.584 2.868", "H -3.062 0.319 -2.661", "H -1.192 -0.160 -4.107", "H -2.282 -1.952 -2.908", "H 0.738 -2.695 -1.499", "H 1.341 -2.966 0.825", "H -0.956 -2.495 0.264", "H -0.594 1.319 3.611", "H 1.449 -0.389 0.940", "H -0.682 1.288 1.385", "H 2.916 0.414 2.119", "H 1.444 0.571 2.612", "H 0.156 2.527 3.010", "H -1.747 0.445 0.539"], "saddle 3": ["F -1.913 -1.666 1.800", "Si -0.636 -1.135 0.943", "F 0.173 -0.316 2.119", "O -0.934 -1.611 -0.606", "Si -0.465 -2.675 -1.768", "O 1.331 0.007 -0.340", "Si 2.467 0.898 0.483", "Cl 0.698 -2.866 1.329", "O -1.410 0.458 0.506", "O -0.615 1.193 -1.914", "O -1.121 2.586 1.956", "H 0.999 -2.643 -1.986", "H -1.148 -2.256 -3.016", "H -0.888 -4.055 -1.430", "H 3.464 1.444 -0.472", "H 3.128 -0.025 1.428", "H 1.849 2.032 1.215", "H -1.280 1.261 1.116", "H 0.832 0.447 -1.063", "H -1.262 0.760 -0.436", "H -0.988 0.764 -2.701", "H -0.594 2.142 -2.117", "H -0.177 2.756 2.113", "H -1.510 2.502 2.842"], "the products' complex": ["F 3.400 0.081 -0.611", "Si 1.917 -0.431 -0.206", "F 1.330 1.156 -0.197", "O 0.930 -0.892 -1.418", "Si 0.575 -2.165 -2.413", "O -1.309 1.482 -0.341", "Si -2.201 0.603 -1.448", "Cl 2.858 -2.623 -0.093", "O -1.711 1.890 2.167", "O 0.396 1.095 3.141", "O 1.506 -0.606 1.389", "H 1.772 -2.605 -3.163", "H -0.001 -3.293 -1.649", "H -0.436 -1.662 -3.372", "H -1.669 0.825 -2.811", "H -2.176 -0.841 -1.123", "H -3.581 1.122 -1.331", "H 0.840 0.493 2.483", "H -1.635 1.728 1.161", "H -0.773 1.539 2.619", "H -2.443 1.341 2.501", "H 1.007 1.837 3.283", "H -0.328 1.390 -0.350", "H 1.735 -1.464 1.781"], "saddle 4": ["F -1.138 -0.298 -1.561", "Si 0.455 -0.239 -1.646", "F 1.130 -1.567 -2.229", "O 1.263 0.640 -0.586", "Si 2.002 0.661 0.907", "O 0.185 -1.649 0.134", "Si 0.742 -3.209 0.326", "Cl 0.606 0.969 -3.369", "O -1.772 1.965 0.967", "O -1.692 2.944 -1.620", "O -1.798 -0.697 1.482", "H 0.986 0.667 1.978", "H 2.899 -0.507 1.038", "H 2.787 1.914 0.945", "H 2.201 -3.202 0.089", "H 0.081 -4.122 -0.637", "H 0.441 -3.640 1.711", "H -0.594 -1.323 0.703", "H -1.691 2.284 0.037", "H -1.050 2.400 1.446", "H -1.017 2.604 -2.231", "H -1.559 3.905 -1.621", "H -1.787 0.280 1.297", "H -1.680 -0.778 2.440"], "saddle 5": ["F -3.090 0.320 0.092", "Si -1.493 0.182 0.129", "F -1.326 -0.390 -1.394", "O -0.868 -1.091 0.918", "Si -0.710 -1.759 2.443", "O -0.618 1.538 -0.043", "Si -0.238 2.978 0.718", "Cl -1.946 1.139 2.634", "O 0.832 -2.585 -0.829", "O 1.145 1.289 -2.283", "O 2.303 -0.922 -2.002", "H -2.021 -1.943 3.095", "H 0.236 -0.995 3.278", "H -0.125 -3.095 2.167", "H 0.618 2.761 1.899", "H -1.446 3.765 1.030", "H 0.550 3.704 -0.309", "H 1.678 -1.609 -1.510", "H 0.315 -3.104 -1.467", "H 0.172 -2.113 -0.278", "H 0.672 1.329 -3.130", "H 1.810 0.000 -2.113", "H 0.456 1.386 -1.592", "H 3.094 -0.782 -1.452"], "intermediate 3": ["F 0.698 1.620 0.742", "Si -0.584 1.430 -0.300", "F -0.889 3.019 -0.316", "O -1.416 0.459 0.729", "Si -2.870 -0.349 0.837", "O 0.338 0.774 -1.490", "Si 0.234 0.322 -3.092", "Cl -2.496 1.316 -1.827", "O 0.292 -0.445 2.810", "O 2.256 -1.507 1.658", "O 2.748 -0.289 -0.476", "H -2.796 -1.040 2.148", "H -3.011 -1.362 -0.229", "H -4.013 0.586 0.851", "H 1.615 -0.090 -3.441", "H -0.159 1.459 -3.950", "H -0.670 -0.832 -3.272", "H -0.295 -0.056 2.124", "H 1.419 -1.088 2.136", "H -0.253 -1.094 3.283", "H 2.455 -0.986 0.763", "H 2.045 -2.430 1.430", "H 1.940 0.181 -0.783", "H 3.415 0.403 -0.336"], "saddle 6": ["F 1.885 0.863 2.650", "Si 1.379 -0.005 1.372", "F 2.782 -0.704 1.032", "O 0.863 1.191 0.418", "Si 0.767 1.602 -1.203", "O 0.829 -1.276 -0.449", "Si 1.807 -2.391 -1.219", "Cl 0.000 -1.175 2.340", "O -3.033 0.480 0.592", "O -1.724 -1.476 -0.737", "O -1.443 2.407 1.758", "H 1.963 1.108 -1.915", "H 0.730 3.081 -1.223", "H -0.472 1.059 -1.792", "H 1.008 -3.018 -2.298", "H 2.261 -3.426 -0.262", "H 2.973 -1.681 -1.787", "H -0.558 2.228 1.392", "H -2.192 -0.746 -0.249", "H -3.556 0.103 1.316", "H -1.967 -1.357 -1.668", "H -0.181 -1.361 -0.575", "H -1.645 3.317 1.489", "H -2.475 1.177 1.016"]}, "run_times": ["search by a learned potential (OrbMol-v2) plus a model of solvation (24 atoms): 740 s on 32 vCPUs (AMD EPYC).", "convergence of saddles, with the descents to their ends, by B3LYP-D4 in C-PCM water, in PySCF, 8 runs (24 atoms): 413 to 1,302 s each on 8 vCPUs (AMD EPYC).", "relaxation of the lowest candidates by B3LYP-D4 in C-PCM water, in PySCF, 5 runs (24 atoms): 285 to 433 s each on 8 vCPUs (AMD EPYC).", "vibrations by B3LYP-D4 in C-PCM water, in PySCF, 12 runs (13 to 24 atoms): 110 to 1,143 s each on 16 vCPUs (AMD EPYC, Intel Xeon).", "def2-TZVPD single points in PySCF, in four functionals in SMD water, and in ωB97M-V also in C-PCM and a vacuum, 16 runs (2 to 24 atoms): 9 to 917 s each on 4 vCPUs (AMD EPYC).", "search by a learned potential (OrbMol-v2) plus a model of solvation, 2 runs (11 to 13 atoms): 124 to 125 s each on 16 vCPUs (AMD EPYC).", "relaxation of the lowest candidates by B3LYP-D4 in C-PCM water, in PySCF, 5 runs (2 to 13 atoms): 16 to 324 s each on 4 vCPUs (AMD EPYC).", "vibrations by B3LYP-D4 in C-PCM water, in PySCF, 4 runs (2 to 11 atoms): 7 to 170 s each on 4 vCPUs (AMD EPYC).", "search by a learned potential (OrbMol-v2) plus a model of solvation, 3 runs (2 to 9 atoms): 9 to 135 s each on 4 vCPUs (AMD EPYC)."]}